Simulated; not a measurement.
{"formula": "B2O3", "space_group": "P3_121", "property": "core-level binding energy in X-ray photoemission", "of": {"line": "B 1s"}, "method": {"name": "HSE06 without the valence electrons' spin–orbit coupling, with a core electron taken out of one atom in a supercell of 60 atoms, and the valence electrons relaxed (ΔSCF)", "program": "dft", "known_error": "In our tests without moments, this calculation in HSE06 missed 25 measured lines of B to Ti by 0.45 eV on average, mostly on the low side."}, "notes": ["The hole leaves the supercell charged. The DFT code adds 0.93 eV for its periodic images, with the electrons' permittivity of 2.7 that it gives in r²SCAN.", "Counted from the valence band's top, an energy tells as much of that top as of the atom's charge, and a spectrum that is counted from the Fermi level would lie higher.", "The energies are the calculation's own, with no measured line to set their scale. In the supercell, the DFT code's search for a lower state of the electrons was off. Satellites, vibrations and surfaces are left out.", "The remaining notes are on the crystal's structure and ground state.", "The gap in r²SCAN is typically 20 to 30% too narrow, by our tests."], "structure": {"cell": {"a": 4.346, "c": 8.398}, "sites": [["B", "6c", 0.1682, 0.3977, 0.8914], ["O", "3a", 0.8398, 0, "1/3"], ["O", "6c", 0.1431, 0.5454, 0.462]], "relaxed_in": "r²SCAN", "starting_structure": "a measured one from the Crystallography Open Database"}, "values": {"binding_energy_from_the_valence_band_top_eV": 188.31, "counted_from": "the valence band's top"}, "ground_state": {"method": "r²SCAN", "program": "dft", "energy_above_hull_meV_per_atom": 0, "magnetic_order": "none"}, "notes_on_the_results": {"notes": ["The same calculation in plain r²SCAN gives 189.53 eV. Part of that difference is the core's own, and alike in all of the element's crystals."]}, "run_times": {"this_property": ["HSE06 single point (15 atoms, 36 k-points): 10 s on 16 vCPUs (AMD EPYC).", "r²SCAN DFPT permittivity and Born charges with their ground state (15 atoms, 81 k-points, further k-points of its own for the field's response): 8 s on 16 vCPUs (AMD EPYC).", "pydefect, image-charge correction: 2 s on 4 vCPUs (AMD EPYC).", "HSE06 ΔSCF core-level binding energy from a ground state and a spin-polarised core-hole run (60 atoms, 9 k-points): 8.3 min on 16 vCPUs (AMD EPYC).", "r²SCAN single point (15 atoms, 36 k-points): 4 s on 4 vCPUs (AMD EPYC).", "r²SCAN ΔSCF core-level binding energy from a ground state and a spin-polarised core-hole run (60 atoms, 9 k-points): 43 s on 16 vCPUs (AMD EPYC).", "Together these used 2.5 vCPU-hours."]}}